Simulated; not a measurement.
{"title": "Selective deposition: binding and first reactions of BuSH [butanethiol] on Si₀.₅Ge₀.₅(100), with OH on each dimer's Si and H on its Ge, on alternate sides of the row", "notation": "A star marks what is bound to the surface.", "series": [{"series": "Selective deposition: BuSH [butanethiol] on each surface", "what_changes": "the surface"}, {"series": "Selective deposition: each inhibitor on Si₀.₅Ge₀.₅(100), with OH on each dimer's Si and H on its Ge, on alternate sides of the row", "what_changes": "the inhibitor"}], "method": {"slab": "The slab was cut from the bulk crystal, with 7 atomic layers and an H-capped back. The lowest 2 layers and their H are held. The best arrangements from annealing with the learned potential PET-MAD-S were at most 0.01 eV lower in DFT. For this record DFT relaxed all but the 32 held atoms of the slab's 84 (Ge₂₈Si₂₈H₂₄O₄), in a periodic cell of 11.07 by 11.07 Å at 90° (1.22 nm²) that is 32.5 Å high.", "dft": "Plane-wave PAW DFT, with a cutoff of 540 eV (around which the plane waves fade out), a 2×2 mesh of k-points shifted from Γ by 0.5 and 0.5 of a step, Gaussian smearing of 0.01 eV and a dipole correction. Each gas is one molecule in a box, at the same cutoff. Structures were converged on r²SCAN+rVV10's own forces, to 0.03 eV/Å unless a doubt says otherwise, by our optimiser, in which a learned potential only chooses the next point. Each energy is then a single point with a search for lower electronic states, magnetic ones included. The values in HSE06-D3(BJ), optB88-vdW, rev-vdW-DF2 and ωB97M-V are such single points on r²SCAN+rVV10's structures, and not those methods' own minima or saddles.", "search_for_poses": "Poses of the whole molecule were proposed by the learned potential PET-MAD-S 1.6.0 and another learned potential, from 240 starts and by brief heating. DFT relaxed 7 of the lowest. The bound state is the lowest that stayed whole, of those and of the reactions' own starts, and a lower one may exist.", "search_for_reactions": "The sorts of reaction were chosen by rule, from the molecule's groups and the face's sites. Each was searched with the potential PET-MAD (PET-MAD-S 1.6, learned from r²SCAN without spin), with D3(BJ) added, from many docked starts at a few sites of each kind and from the lowest poses, by climbing from half-made bonds and by driving them. A second search with a learned potential proposed further paths. DFT followed the likeliest paths of the likeliest sorts, going by their tops and by how firmly their products are held. A product is its own path's, and a lower one may lie at another site. A saddle has a negative curvature in DFT, and was followed down on both sides. No barrier was searched for between the gas, the bound state and a path's own start. A lower path, or another reaction altogether, may exist.", "warnings": "The optimiser's points go through the program's interface for dynamics, which can warn of a trajectory's energy whenever the search jumps to an unrelated structure. A real change of electronic state at a given structure shows against its single point, and is then listed as a doubt.", "states": "All of these are r²SCAN+rVV10's, unless a key names another method. An atom's number is its place in the cell, and a bonded neighbour is any atom within about 1.3 times the sum of the covalent radii, which at a saddle can be a mere contact. Energies count from the surface before the step, with any arriving gas far away. An imaginary wavenumber is from DFT's curvature along a direction that the optimiser's model gave, so its size is a lower limit. Bader's charges are left out where their basins were doubtful, and on a slab with covalent bonds between like atoms, where their signs can mislead. Löwdin's are on another scale, and are too positive by the electrons that their orbitals miss, as their mean shows. A slab's gap and edges are those of the whole thin slab at its k-points, surface states and underside included, so they aren't the material's own. Those points omit Γ, so they can overstate even the slab's gap, and serve only to compare states. Where a molecule has no bound empty level, its LUMO is a state of its box. The dipole is the whole cell's, and is positive where its positive end is on top. Lists of vibrations hold the other atoms still, and so can give a smaller imaginary one. Positions are those of the molecule and the atoms that hold it, with the vacuum along +z."}, "known_errors": ["This method's transition states missed our check against measurements: r²SCAN+rVV10 put 18 of 19, mostly of small molecules on silicon and metals, lower against the gas than experiments do, and was off by 0.38 eV on average (76% of their mean size, or 3.7 decades in a rate at 250 °C), and rev-vdW-DF2 by 0.30 eV (59%). A second check judged r²SCAN+rVV10's mean errors by pass marks that we fixed beforehand. Its measurements are mostly of small molecules, and its desorptions mostly of weakly bound ones, near 200 K. The 55 free-energy barriers to desorption from metals were 22% off, mostly too high, which passes, but is no better than guessing one value for all (rev-vdW-DF2 was 30% off, mostly too low, and misses). Without Au and Ag r²SCAN+rVV10's error is 32%, which would miss. The 31 on bare oxides and graphite were 18% off, which passes (rev-vdW-DF2 was 29% off, and misses). The 20 prefactors of desorption were 1.5 decades off, mostly too high, which only just passes, but is no better than guessing one value for all. The 16 free-energy barriers to a first reaction on metals were 26% off, mostly too low, which misses (rev-vdW-DF2 was 26% off, mostly too low, and misses). The 14 free-energy barriers to a layer's decomposition on metals were 51% off, mostly too high, which misses, and is no better than guessing one value for all (rev-vdW-DF2 was 50% off, and misses). The worst was four times too high, in a perfect layer that left its fragments no free site, and 3 more layers gave no value. The 10 chances that a precursor reacts at a collision were 4.2 decades off, too high in 8, which misses, and is no better than guessing one value for all (rev-vdW-DF2 was 4.0 decades off, too high in 8, and misses). About half of those references are our estimates from the dose that saturates a face, whereas the calculation is for its best site. The 12 chances that H₂ or CH₄ reacts at a collision with a metal were 1.6 decades off, too high in 12, which passes (rev-vdW-DF2 was 1.0 decades off, too high in 10, and passes). The 43 full layers' densities were 27% off, which misses. On metals the outcome was right for 42 of 43 molecules that react on heating, and 18 of 27 that leave whole, which misses. Another 5 of its slowest cases hadn't ended. No rate was checked for a precursor of Mo, Ru or Hf, on a native oxide, or for any precursor on a layer.", "In r²SCAN+rVV10, 39 bound states moved by 0.02 eV on average (1% of the binding), and by 0.2 eV at most. The tops of 34 fastest reactions moved by 0.11 eV (11% of the barrier): four were lower by 0.1 to 0.5 eV, and three were higher, the worst by 0.8 and 1.2 eV. Once a slower reaction's top fell by 0.5 eV, which made it the fastest. Both searches share their potentials and their rules for sites, so they can miss the same path.", "Outside the rates, energies are electronic ones, extrapolated to no smearing, with no zero-point, thermal or entropy terms and no spin–orbit coupling. They hold for this slab and coverage, and the slab's size wasn't varied for this case.", "The face is one ideal slab, without steps, defects or impurities other than any that its description names, and it carries one such molecule in each cell.", "These are calculated steps on ideal slabs, and no forecast of whether or where a film grows, even where the methods agree. A rule that we built on such steps called 22 of 50 published cases of selective deposition rightly (44%), where always saying “no selectivity” gets 25."], "doubts": ["The alloy is one random arrangement, with each layer half Ge and every dimer Si–Ge, whereas Ge gathers at a real face."], "binding": {"value": {"quantity": "adsorption energy, which is negative where it binds. With its sign turned it's the barrier to desorption, if none lies in the way of adsorption", "eV": {"r²SCAN+rVV10": -0.68, "HSE06-D3(BJ)": -0.74, "optB88-vdW": -0.77, "rev-vdW-DF2": -0.64, "ωB97M-V": -0.66}, "agreement": "The slab's 5 methods with dispersion agree on the sign, and span 0.13 eV, or 19% of r²SCAN+rVV10's value."}, "relaxed_poses_above_the_lowest_in_r²SCAN+rVV10_eV": "0.00, 0.01, 0.02, 0.02, 0.03, 0.03, 0.07. These are the relaxations' own energies, before any search for a lower magnetic state.", "held_by": "2 hydrogen bonds between its S and the face's H", "shortest_distances_Å": {"its S to the face's H": 2.3}, "states": {"the surface alone": {"bonded_neighbours_Å": {"H74": "O73 0.96", "H80": "O79 0.96"}, "loewdin_charges_e": {"H74": 0.43, "H80": 0.43, "mean of all atoms": 0.04}, "gap_eV": {"r²SCAN+rVV10": 1.48, "HSE06-D3(BJ)": 1.89}, "band_edges_from_the_vacuum_eV": {"r²SCAN+rVV10": {"highest_filled": -4.72, "lowest_empty": -3.24}, "HSE06-D3(BJ)": {"highest_filled": -4.98, "lowest_empty": -3.09}}, "dipole_e_Å": 0.23}, "the free molecule": {"bonded_neighbours_Å": {"S89": "H99 1.34, C88 1.82"}, "loewdin_charges_e": {"S89": -0.04, "mean of all atoms": 0.04}, "homo_lumo_gap_eV": {"r²SCAN+rVV10": 5.37, "HSE06-D3(BJ)": 5.76}}, "the bound molecule": {"bonded_neighbours_Å": {"H74": "O73 0.97", "H80": "O79 0.97", "S89": "H99 1.35, C88 1.83"}, "loewdin_charges_e": {"H74": 0.38, "H80": 0.38, "S89": 0.04, "mean of all atoms": 0.03}, "gap_eV": {"r²SCAN+rVV10": 1.49, "HSE06-D3(BJ)": 1.9}, "dipole_e_Å": 0.38}}, "vibrations": {"method": "r²SCAN+rVV10, harmonic, with imaginary wavenumbers written as negative", "moving_atoms": "C4H10S", "zero_point_energy_less_the_reactants_eV": 0.04, "wavenumbers_per_cm": [3100, 3093, 3088, 3056, 3039, 3028, 3017, 3011, 2995, 2603, 1504, 1496, 1485, 1472, 1455, 1398, 1380, 1336, 1325, 1305, 1250, 1229, 1131, 1113, 1064, 1024, 951, 910, 837, 761, 732, 685, 432, 400, 335, 263, 188, 171, 131, 106, 95, 66, 50, 41, 21]}, "positions_Å": "O73 5.81 5.61 16.68; H74 5.01 5.29 17.13; O79 -0.33 5.76 16.78; H80 0.51 5.35 17.05; C85 5.30 9.42 19.76; C86 3.93 8.78 19.57; C87 4.03 7.47 18.78; C88 2.69 6.76 18.69; S89 2.73 5.26 17.64; H90 5.95 8.78 20.37; H91 5.79 9.58 18.80; H92 5.22 10.38 20.27; H93 3.27 9.46 19.02; H94 3.46 8.59 20.54; H95 4.41 7.68 17.78; H96 4.76 6.81 19.25; H97 1.91 7.41 18.30; H98 2.37 6.40 19.66; H99 2.85 5.91 16.46"}, "reactions": [{"sort": "scission of its S–H bond", "equation": "BuSH → SBu* + H*, by S–H scission, opening one of the face's Si–Ge bonds", "reacting_bonds": {"where_the_path's_search_began": "with the molecule's H brought to a GeH bonded to three Si, and its S to a Si atom bonded to three Ge and one O, across the bond between those", "bonds_to_form": ["H99–Ge50", "S89–Si53"], "bonds_to_break": ["S89–H99", "Ge50–Si53"]}, "outcome": "One saddle was found on the path.", "values": [{"quantity": "barrier, from the bound molecule to the highest saddle", "eV": {"r²SCAN+rVV10": 1.24, "HSE06-D3(BJ)": 1.26, "optB88-vdW": 1.14, "rev-vdW-DF2": 1.14, "ωB97M-V": 1.33}, "agreement": "The slab's 5 methods with dispersion span 0.19 eV, or 15% of r²SCAN+rVV10's value."}, {"quantity": "energy of the highest saddle, from the reactants apart", "eV": {"r²SCAN+rVV10": 0.56, "HSE06-D3(BJ)": 0.52, "optB88-vdW": 0.37, "rev-vdW-DF2": 0.5, "ωB97M-V": 0.66}, "agreement": "The slab's 5 methods with dispersion agree on the sign, and span 0.29 eV, or 52% of r²SCAN+rVV10's value."}, {"quantity": "reaction energy with all the products on the surface, from the reactants apart", "eV": {"r²SCAN+rVV10": -0.82, "HSE06-D3(BJ)": -0.85, "optB88-vdW": -0.87, "rev-vdW-DF2": -0.7, "ωB97M-V": -0.91}, "agreement": "The slab's 5 methods with dispersion agree on the sign, and span 0.21 eV, or 26% of r²SCAN+rVV10's value."}], "states": [{"state": "the path's start", "is": "a minimum", "energy_eV": -0.62, "lengths_Å": {"H99–Ge50": 4.09, "S89–Si53": 4.22, "S89–H99": 1.35, "Ge50–Si53": 2.46}, "bonded_neighbours_Å": {"Ge50": "H75 1.54, Si47 2.40, Si42 2.41, Si53 2.46", "Si53": "O79 1.64, Ge46 2.38, Ge45 2.41, Ge50 2.46", "S89": "H99 1.35, C88 1.83", "H99": "S89 1.35"}, "loewdin_charges_e": {"Ge50": -0.04, "Si53": 0.71, "S89": 0.0, "H99": 0.15, "mean of all atoms": 0.03}, "gap_eV": {"r²SCAN+rVV10": 1.48, "HSE06-D3(BJ)": 1.89}, "dipole_e_Å": 0.18}, {"state": "the saddle", "is": "a saddle", "energy_eV": 0.56, "lengths_Å": {"H99–Ge50": 2.51, "S89–Si53": 2.3, "S89–H99": 1.37, "Ge50–Si53": 3.76}, "angles_deg": {"S89–H99–Ge50": 121, "Si53–Ge50–H99": 48, "H99–S89–Si53": 96, "Ge50–Si53–S89": 63}, "imaginary_wavenumber_per_cm": 125, "bonded_neighbours_Å": {"Ge50": "H75 1.58, Si47 2.41, Si42 2.43", "Si53": "O79 1.66, S89 2.30, Ge46 2.37, Ge45 2.39", "S89": "H99 1.37, C88 1.84, Si53 2.30", "H99": "S89 1.37"}, "loewdin_charges_e": {"Ge50": -0.32, "Si53": 0.78, "S89": 0.3, "H99": 0.16, "mean of all atoms": 0.03}, "gap_eV": {"r²SCAN+rVV10": 1.5, "HSE06-D3(BJ)": 1.9}, "dipole_e_Å": 0.5}, {"state": "the path's end", "is": "a minimum", "energy_eV": -0.82, "lengths_Å": {"H99–Ge50": 1.52, "S89–Si53": 2.12, "S89–H99": 2.79, "Ge50–Si53": 4.38}, "bonded_neighbours_Å": {"Ge50": "H99 1.52, H75 1.55, Si47 2.39, Si42 2.40", "Si53": "O79 1.66, S89 2.12, Ge46 2.38, Ge45 2.40", "S89": "C88 1.85, Si53 2.12", "H99": "Ge50 1.52"}, "loewdin_charges_e": {"Ge50": 0.12, "Si53": 0.8, "S89": -0.1, "H99": -0.01, "mean of all atoms": 0.03}, "gap_eV": {"r²SCAN+rVV10": 1.5, "HSE06-D3(BJ)": 1.92}, "dipole_e_Å": 0.25}], "vibrations_at_its_top": {"method": "r²SCAN+rVV10, harmonic, with imaginary wavenumbers written as negative", "moving_atoms": "C4H10SSi", "zero_point_energy_less_the_reactants_eV": 0.01, "wavenumbers_per_cm": [3113, 3103, 3092, 3056, 3052, 3031, 3020, 3010, 2999, 2386, 1503, 1495, 1488, 1478, 1446, 1402, 1379, 1337, 1324, 1304, 1242, 1223, 1117, 1092, 1060, 1025, 923, 906, 782, 734, 702, 683, 540, 478, 410, 385, 345, 288, 255, 221, 166, 131, 114, 103, 75, 33, 18, -150]}, "positions_Å": {"the saddle": "Si42 7.02 6.93 13.88; Ge45 9.64 4.18 13.86; Ge46 12.39 7.03 13.92; Si47 9.68 9.60 13.98; Ge50 8.53 8.04 15.42; Si53 11.20 5.41 15.18; H75 7.48 9.03 16.07; O79 12.32 4.40 15.87; C85 8.04 2.31 20.47; C86 9.20 2.54 19.51; C87 9.23 3.97 18.99; C88 10.35 4.14 17.98; S89 10.36 5.84 17.28; H90 8.11 2.97 21.34; H91 7.08 2.50 19.98; H92 8.02 1.28 20.84; H93 9.11 1.85 18.66; H94 10.15 2.30 20.01; H95 8.27 4.21 18.53; H96 9.37 4.67 19.83; H97 10.24 3.43 17.15; H98 11.34 4.01 18.41; H99 9.08 6.07 16.87", "the path's end": "Si42 6.92 6.86 13.84; Ge45 9.65 4.22 13.90; Ge46 12.40 6.97 13.93; Si47 9.75 9.66 13.93; Ge50 8.09 8.48 15.18; Si53 11.21 5.41 15.27; H75 7.00 9.56 15.39; O79 12.17 4.12 15.69; C85 6.78 4.33 20.04; C86 8.19 4.10 19.52; C87 8.68 5.25 18.64; C88 10.07 4.99 18.11; S89 10.69 6.39 17.08; H90 6.73 5.23 20.66; H91 6.08 4.46 19.21; H92 6.44 3.49 20.65; H93 8.22 3.18 18.94; H94 8.88 3.96 20.35; H95 7.98 5.40 17.81; H96 8.67 6.19 19.22; H97 10.10 4.08 17.52; H98 10.79 4.88 18.93; H99 8.47 8.00 16.57"}}, {"sort": "condensation of its S–H with the face's O–H group", "equation": "OH* + BuSH → SBu* + H₂O", "reacting_bonds": {"where_the_path's_search_began": "in place of an OH bonded to one Si", "bonds_to_form": ["H99–O82", "Si55–S89"], "bonds_to_break": ["S89–H99", "Si55–O82"]}, "outcome": "One saddle was found on the path. The product has a lower form, which a learned potential found and DFT relaxed, and the way to it wasn't calculated.", "values": [{"quantity": "barrier, from the bound molecule to the highest saddle", "eV": {"r²SCAN+rVV10": 1.36, "HSE06-D3(BJ)": 1.36, "optB88-vdW": 1.35, "rev-vdW-DF2": 1.27, "ωB97M-V": 1.45}, "agreement": "The slab's 5 methods with dispersion span 0.18 eV, or 13% of r²SCAN+rVV10's value."}, {"quantity": "energy of the highest saddle, from the reactants apart", "eV": {"r²SCAN+rVV10": 0.67, "HSE06-D3(BJ)": 0.62, "optB88-vdW": 0.58, "rev-vdW-DF2": 0.64, "ωB97M-V": 0.79}, "agreement": "The slab's 5 methods with dispersion agree on the sign, and span 0.21 eV, or 31% of r²SCAN+rVV10's value."}, {"quantity": "reaction energy with all the products on the surface, from the reactants apart", "eV": {"r²SCAN+rVV10": -0.52, "HSE06-D3(BJ)": -0.66, "optB88-vdW": -0.59, "rev-vdW-DF2": -0.48, "ωB97M-V": -0.58}, "agreement": "The slab's 5 methods with dispersion agree on the sign, and span 0.18 eV, or 35% of r²SCAN+rVV10's value."}, {"quantity": "reaction energy with the by-product in the gas, from the reactants apart", "eV": {"r²SCAN+rVV10": -0.02, "HSE06-D3(BJ)": -0.21, "optB88-vdW": -0.1, "rev-vdW-DF2": -0.04, "ωB97M-V": -0.06}, "agreement": "The slab's 5 methods with dispersion agree on the sign, and span 0.19 eV."}, {"quantity": "the same, with the product in its settled form", "eV": {"r²SCAN+rVV10": -0.15, "HSE06-D3(BJ)": -0.34, "optB88-vdW": -0.22, "rev-vdW-DF2": -0.16, "ωB97M-V": -0.18}, "agreement": "The slab's 5 methods with dispersion agree on the sign, and span 0.19 eV, or 127% of r²SCAN+rVV10's value."}, {"quantity": "desorption energy of the by-product, which includes the surface's relaxation afterwards, with no barrier searched for", "eV": {"r²SCAN+rVV10": 0.49, "HSE06-D3(BJ)": 0.45, "optB88-vdW": 0.49, "rev-vdW-DF2": 0.44, "ωB97M-V": 0.52}, "agreement": "The slab's 5 methods with dispersion agree on the sign, and span 0.08 eV, or 16% of r²SCAN+rVV10's value."}], "states": [{"state": "the saddle", "is": "a saddle", "energy_eV": 0.67, "lengths_Å": {"H99–O82": 1.05, "Si55–S89": 2.69, "S89–H99": 1.89, "Si55–O82": 1.91}, "angles_deg": {"S89–H99–O82": 137, "Si55–O82–H99": 95, "H99–S89–Si55": 56, "O82–Si55–S89": 71}, "imaginary_wavenumber_per_cm": 170, "bonded_neighbours_Å": {"Si55": "O82 1.91, Si47 2.36, Si48 2.42, Ge54 2.47, S89 2.69", "O82": "H83 0.97, H99 1.05, Si55 1.91", "S89": "C88 1.83, Si55 2.69", "H99": "O82 1.05"}, "loewdin_charges_e": {"Si55": 0.46, "O82": -0.59, "S89": -0.26, "H99": 0.34, "mean of all atoms": 0.03}, "gap_eV": {"r²SCAN+rVV10": 1.48, "HSE06-D3(BJ)": 1.89}, "dipole_e_Å": 0.36}, {"state": "the path's end", "is": "a minimum", "energy_eV": -0.52, "lengths_Å": {"H99–O82": 0.97, "Si55–S89": 2.17, "S89–H99": 2.42, "Si55–O82": 3.56}, "bonded_neighbours_Å": {"Si55": "S89 2.17, Si47 2.36, Si48 2.38, Ge54 2.46", "O82": "H83 0.97, H99 0.97", "S89": "C88 1.83, Si55 2.17", "H99": "O82 0.97"}, "loewdin_charges_e": {"Si55": 0.25, "O82": -0.72, "S89": -0.09, "H99": 0.38, "mean of all atoms": 0.03}, "gap_eV": {"r²SCAN+rVV10": 1.51, "HSE06-D3(BJ)": 1.92}, "dipole_e_Å": 0.45}, {"state": "the surface after the step", "is": "a minimum", "lengths_Å": {"Si55–S89": 2.15}, "bonded_neighbours_Å": {"Si55": "S89 2.15, Si47 2.36, Si48 2.38, Ge54 2.46", "S89": "C88 1.83, Si55 2.15"}, "loewdin_charges_e": {"Si55": 0.26, "S89": -0.09, "mean of all atoms": 0.03}, "gap_eV": {"r²SCAN+rVV10": 1.52, "HSE06-D3(BJ)": 1.92}, "band_edges_from_the_vacuum_eV": {"r²SCAN+rVV10": {"highest_filled": -4.58, "lowest_empty": -3.07}, "HSE06-D3(BJ)": {"highest_filled": -4.85, "lowest_empty": -2.92}}, "dipole_e_Å": 0.32}, {"state": "the settled product", "bonded_neighbours_Å": {"Si55": "S89 2.14, Si47 2.35, Si48 2.37, Ge54 2.47", "S89": "C88 1.84, Si55 2.14"}, "loewdin_charges_e": {"Si55": 0.27, "S89": -0.09, "mean of all atoms": 0.03}, "gap_eV": {"r²SCAN+rVV10": 1.51, "HSE06-D3(BJ)": 1.92}, "dipole_e_Å": 0.32}]}, {"sort": "coupling of its S–H with the face's Ge–H, which frees H₂", "equation": "Ge–H* + BuSH → Ge–SBu* + H₂", "reacting_bonds": {"where_the_path's_search_began": "at a GeH bonded to two Ge and one Si, with that group's own hydrogen", "bonds_to_form": ["H78–H99", "S89–Ge52"], "bonds_to_break": ["Ge52–H78", "S89–H99"]}, "outcome": "One saddle was found on the path.", "values": [{"quantity": "barrier, from the bound molecule to the highest saddle", "eV": {"r²SCAN+rVV10": 1.64, "HSE06-D3(BJ)": 1.69, "optB88-vdW": 1.46, "rev-vdW-DF2": 1.45, "ωB97M-V": 1.87}, "agreement": "The slab's 5 methods with dispersion span 0.42 eV, or 26% of r²SCAN+rVV10's value."}, {"quantity": "energy of the highest saddle, from the reactants apart", "eV": {"r²SCAN+rVV10": 0.95, "HSE06-D3(BJ)": 0.95, "optB88-vdW": 0.69, "rev-vdW-DF2": 0.82, "ωB97M-V": 1.21}, "agreement": "The slab's 5 methods with dispersion agree on the sign, and span 0.52 eV, or 55% of r²SCAN+rVV10's value."}, {"quantity": "reaction energy with all the products on the surface, from the reactants apart", "eV": {"r²SCAN+rVV10": -0.86, "HSE06-D3(BJ)": -0.92, "optB88-vdW": -1.05, "rev-vdW-DF2": -0.91, "ωB97M-V": -0.78}, "agreement": "The slab's 5 methods with dispersion agree on the sign, and span 0.27 eV, or 31% of r²SCAN+rVV10's value."}, {"quantity": "reaction energy with the by-product in the gas, from the reactants apart", "eV": {"r²SCAN+rVV10": -0.81, "HSE06-D3(BJ)": -0.85, "optB88-vdW": -0.97, "rev-vdW-DF2": -0.85, "ωB97M-V": -0.71}, "agreement": "The slab's 5 methods with dispersion agree on the sign, and span 0.26 eV, or 32% of r²SCAN+rVV10's value."}, {"quantity": "desorption energy of the by-product, which includes the surface's relaxation afterwards, with no barrier searched for", "eV": {"r²SCAN+rVV10": 0.05, "HSE06-D3(BJ)": 0.07, "optB88-vdW": 0.08, "rev-vdW-DF2": 0.06, "ωB97M-V": 0.07}, "agreement": "The slab's 5 methods with dispersion agree on the sign, and span 0.03 eV, about a value near zero."}], "notes": ["HSE06-D3(BJ)'s values are less sure, since the program warned of the saddle (dispersion reference change)."], "states": [{"state": "the saddle", "is": "a saddle", "energy_eV": 0.95, "lengths_Å": {"H78–H99": 0.81, "S89–Ge52": 3.31, "Ge52–H78": 2.05, "S89–H99": 2.14}, "angles_deg": {"Ge52–H78–H99": 80, "S89–H99–H78": 174, "H78–Ge52–S89": 61, "H99–S89–Ge52": 37}, "imaginary_wavenumber_per_cm": 721, "bonded_neighbours_Å": {"Ge52": "Ge44 2.42, Ge45 2.43, Si49 2.48", "H78": "H99 0.81", "S89": "C88 1.84", "H99": "H78 0.81"}, "loewdin_charges_e": {"Ge52": 0.24, "H78": 0.03, "S89": -0.37, "H99": 0.11, "mean of all atoms": 0.03}, "gap_eV": {"r²SCAN+rVV10": 1.24, "HSE06-D3(BJ)": 1.69}, "dipole_e_Å": 0.0}, {"state": "the path's end", "is": "a minimum", "energy_eV": -0.86, "lengths_Å": {"H78–H99": 0.74, "S89–Ge52": 2.26, "Ge52–H78": 5.1, "S89–H99": 5.15}, "bonded_neighbours_Å": {"Ge52": "S89 2.26, Ge44 2.43, Ge45 2.45, Si49 2.49", "H78": "H99 0.74", "S89": "C88 1.84, Ge52 2.26", "H99": "H78 0.74"}, "loewdin_charges_e": {"Ge52": 0.12, "H78": 0.04, "S89": -0.1, "H99": 0.03, "mean of all atoms": 0.04}, "gap_eV": {"r²SCAN+rVV10": 1.47, "HSE06-D3(BJ)": 1.88}, "dipole_e_Å": 0.31}, {"state": "the surface after the step", "is": "a minimum", "lengths_Å": {"S89–Ge52": 2.26}, "bonded_neighbours_Å": {"Ge52": "S89 2.26, Ge44 2.43, Ge45 2.45, Si49 2.49", "S89": "C88 1.84, Ge52 2.26"}, "loewdin_charges_e": {"Ge52": 0.12, "S89": -0.1, "mean of all atoms": 0.04}, "gap_eV": {"r²SCAN+rVV10": 1.47, "HSE06-D3(BJ)": 1.88}, "band_edges_from_the_vacuum_eV": {"r²SCAN+rVV10": {"highest_filled": -4.56, "lowest_empty": -3.09}, "HSE06-D3(BJ)": {"highest_filled": -4.83, "lowest_empty": -2.95}}, "dipole_e_Å": 0.32}]}], "rates": {"about": "Rates are by transition-state theory, from each named method's energies on r²SCAN+rVV10's structures, with a value for each temperature. The spread is the range of the methods' logarithms. rev-vdW-DF2 and optB88-vdW are close kin, so their agreement shows little. Gases are ideal, with their translation, rigid rotation, symmetry number and spin. Calculated vibrations are r²SCAN+rVV10's harmonic ones, of the whole molecule and of the surface's light atoms that it engages. A small imaginary one counts as real, and any under 50 cm⁻¹ is raised to that. Estimated vibrations come from a rule of ours, which turns a gas's rigid motions into soft vibrations and is fitted to calculated ones, so their prefactors are only typical ones. On 919 calculated states, most of them outside that fit, it misses the free energy's thermal part by 12% on average (about 13-fold in a rate at 280 °C), and by far more with bulky ligands, so it's shifted to match a like calculated state where there is one. Every site is taken to cover 0.2 nm², to match the calculated one, to ignore its neighbours and to trap each molecule that strikes it while it's empty. Desorption follows from that by detailed balance. “At once” marks a constant over kT/h, about 10¹³ s⁻¹, where this theory fails and no spread is given. A reaction's rate is how fast an unreacted site is converted for good, if that were its only reaction. A product can fall back until its by-product leaves, or until a further step uses it up, which is assumed to take a second. Only the time that a site spends unreacted is counted, so a rate can exceed that step's. The rate includes the wait for a molecule, so it can't exceed the collisions, and methods that all reach that limit may still differ on the barrier. Tunnelling, other conformers and a weakly bound molecule's free gliding are left out, so the spread isn't the whole error. These are single steps on an ideal face, and not rates of growth.", "celsius": [150, 250, 350, 450], "gas_pressure_Pa": 10, "log10_collisions_with_a_site_per_second": [4.4, 4.4, 4.3, 4.3], "the_whole_molecule": {"vibrations": "calculated", "entropy_of_adsorption_J_per_mol_K_at_250_C_and_1_bar": -174, "desorption": {"log10_prefactor_per_second_at_250_C": 17.2, "arrhenius_activation_energy_eV_at_250_C": {"r²SCAN+rVV10": 0.57, "rev-vdW-DF2": 0.53, "optB88-vdW": 0.66, "HSE06-D3(BJ)": 0.63, "ωB97M-V": 0.55}, "log10_rate_constant_per_second": {"r²SCAN+rVV10": [10.4, 11.7, 12.6, "at once"], "rev-vdW-DF2": [10.9, 12.2, 13.0, "at once"], "optB88-vdW": [9.4, 10.9, 11.9, 12.6], "HSE06-D3(BJ)": [9.7, 11.2, 12.2, 12.8], "ωB97M-V": [10.6, 11.9, 12.8, "at once"], "spread": [1.5, 1.3, 1.1, null]}}, "log10_share_of_sites_taken_if_it_did_not_react": {"r²SCAN+rVV10": [-6.0, -7.4, -8.3, -8.9], "rev-vdW-DF2": [-6.5, -7.8, -8.6, -9.2], "optB88-vdW": [-5.0, -6.5, -7.6, -8.3], "HSE06-D3(BJ)": [-5.3, -6.8, -7.8, -8.5], "ωB97M-V": [-6.2, -7.5, -8.4, -9.0], "spread": [1.5, 1.3, 1.0, 0.9]}}, "reactions": [{"equation": "BuSH → SBu* + H*, by S–H scission, opening one of the face's Si–Ge bonds", "note": "By r²SCAN+rVV10 at 350 °C its product mostly falls back, so its rate rests on the assumed further step, and would be higher if that is quicker.", "vibrations": "calculated", "over_its_transition_state_from_the_bound_molecule": {"log10_prefactor_per_second_at_250_C": 12.1, "arrhenius_activation_energy_eV_at_250_C": {"r²SCAN+rVV10": 1.23, "rev-vdW-DF2": 1.12, "optB88-vdW": 1.13, "HSE06-D3(BJ)": 1.24, "ωB97M-V": 1.31}, "log10_rate_constant_per_second": {"r²SCAN+rVV10": [-2.5, 0.3, 2.2, 3.6], "rev-vdW-DF2": [-1.2, 1.3, 3.1, 4.3], "optB88-vdW": [-1.3, 1.3, 3.0, 4.3], "HSE06-D3(BJ)": [-2.7, 0.1, 2.0, 3.4], "ωB97M-V": [-3.5, -0.5, 1.5, 3.0], "spread": [2.3, 1.8, 1.6, 1.3]}}, "log10_reverse_rate_constant_per_second": {"r²SCAN+rVV10": [-3.9, -0.7, 1.4, 3.0], "rev-vdW-DF2": [-1.7, 1.0, 2.9, 4.3], "optB88-vdW": [-2.3, 0.6, 2.5, 3.9], "HSE06-D3(BJ)": [-3.9, -0.7, 1.5, 3.0], "ωB97M-V": [-6.3, -2.6, -0.2, 1.6], "spread": [4.6, 3.6, 3.1, 2.7]}, "log10_rate_of_first_reaching_its_product_per_site_per_second": {"r²SCAN+rVV10": [-8.5, -7.1, -6.1, -5.3], "rev-vdW-DF2": [-7.7, -6.5, -5.6, -4.9], "optB88-vdW": [-6.3, -5.3, -4.6, -4.0], "HSE06-D3(BJ)": [-8.0, -6.7, -5.8, -5.1], "ωB97M-V": [-9.7, -8.0, -6.9, -6.0], "spread": [3.4, 2.7, 2.3, 2.0]}, "log10_rate_per_site_per_second_if_it_were_the_only_reaction": {"r²SCAN+rVV10": [-8.5, -7.1, -7.5, -8.3], "rev-vdW-DF2": [-7.7, -7.5, -8.5, -9.2], "optB88-vdW": [-6.3, -5.9, -7.1, -8.0], "HSE06-D3(BJ)": [-8.0, -6.8, -7.2, -8.1], "ωB97M-V": [-9.7, -8.0, -7.1, -7.7], "spread": [3.4, 2.1, 1.4, 1.5]}}, {"equation": "OH* + BuSH → SBu* + H₂O", "vibrations": "calculated and estimated", "over_its_transition_state_from_the_bound_molecule": {"log10_prefactor_per_second_at_250_C": 11.6, "arrhenius_activation_energy_eV_at_250_C": {"r²SCAN+rVV10": 1.34, "rev-vdW-DF2": 1.26, "optB88-vdW": 1.34, "HSE06-D3(BJ)": 1.35, "ωB97M-V": 1.44}, "log10_rate_constant_per_second": {"r²SCAN+rVV10": [-4.4, -1.4, 0.7, 2.2], "rev-vdW-DF2": [-3.4, -0.6, 1.4, 2.8], "optB88-vdW": [-4.3, -1.3, 0.8, 2.3], "HSE06-D3(BJ)": [-4.5, -1.4, 0.7, 2.2], "ωB97M-V": [-5.6, -2.3, -0.1, 1.5], "spread": [2.2, 1.7, 1.5, 1.3]}}, "log10_reverse_rate_constant_per_second": {"r²SCAN+rVV10": [-1.6, 1.2, 3.2, 4.6], "rev-vdW-DF2": [-0.6, 2.0, 3.8, 5.1], "optB88-vdW": [-1.2, 1.5, 3.4, 4.8], "HSE06-D3(BJ)": [-2.6, 0.4, 2.4, 3.9], "ωB97M-V": [-3.7, -0.4, 1.7, 3.3], "spread": [3.1, 2.4, 2.1, 1.8]}, "desorption_of_its_by_product": {"log10_prefactor_per_second_at_250_C": 16.5, "arrhenius_activation_energy_eV_at_250_C": {"r²SCAN+rVV10": 0.42, "rev-vdW-DF2": 0.37, "optB88-vdW": 0.42, "HSE06-D3(BJ)": 0.38, "ωB97M-V": 0.45}, "log10_rate_constant_per_second": {"r²SCAN+rVV10": [11.4, 12.4, 13.1, "at once"], "rev-vdW-DF2": [12.1, 13.0, "at once", "at once"], "optB88-vdW": [11.5, 12.5, "at once", "at once"], "HSE06-D3(BJ)": [12.0, 12.9, "at once", "at once"], "ωB97M-V": [11.2, 12.2, 12.9, "at once"], "spread": [0.9, 0.8, null, null]}}, "log10_chance_that_a_colliding_molecule_reacts_before_it_leaves": {"r²SCAN+rVV10": [-14.8, -13.1, -11.9, -11.0], "rev-vdW-DF2": [-14.4, -12.7, -11.6, -10.7], "optB88-vdW": [-13.7, -12.2, -11.1, -10.3], "HSE06-D3(BJ)": [-14.2, -12.6, -11.5, -10.6], "ωB97M-V": [-16.2, -14.2, -12.8, -11.8], "spread": [2.5, 2.0, 1.7, 1.5]}, "log10_rate_per_site_per_second_if_it_were_the_only_reaction": {"r²SCAN+rVV10": [-10.4, -8.7, -7.5, -6.7], "rev-vdW-DF2": [-10.0, -8.4, -7.2, -6.4], "optB88-vdW": [-9.3, -7.8, -6.8, -6.0], "HSE06-D3(BJ)": [-9.8, -8.2, -7.1, -6.3], "ωB97M-V": [-11.8, -9.8, -8.5, -7.5], "spread": [2.5, 2.0, 1.7, 1.5]}}, {"equation": "Ge–H* + BuSH → Ge–SBu* + H₂", "vibrations": "calculated and estimated", "over_its_transition_state_from_the_bound_molecule": {"log10_prefactor_per_second_at_250_C": 12.1, "log10_rate_constant_per_second": {"r²SCAN+rVV10": [-7.2, -3.5, -1.0, 0.8], "rev-vdW-DF2": [-5.0, -1.7, 0.5, 2.1], "optB88-vdW": [-5.1, -1.8, 0.4, 2.0], "HSE06-D3(BJ)": [-7.8, -4.0, -1.4, 0.5], "ωB97M-V": [-10.0, -5.8, -2.9, -0.8], "spread": [5.0, 4.1, 3.4, 2.9]}}, "log10_rate_per_site_per_second_if_it_were_the_only_reaction": {"r²SCAN+rVV10": [-13.2, -10.8, -9.2, -8.1], "rev-vdW-DF2": [-11.5, -9.5, -8.1, -7.1], "optB88-vdW": [-10.0, -8.3, -7.1, -6.2], "HSE06-D3(BJ)": [-13.1, -10.8, -9.2, -8.1], "ωB97M-V": [-16.2, -13.3, -11.3, -9.9], "spread": [6.2, 5.0, 4.2, 3.7]}}]}, "run_times": ["placing of the adsorbate's starts, by geometry alone: 4 s on 4 vCPUs (AMD EPYC).", "relaxations with a learned potential, and not DFT, 2 runs (99 atoms): 2 to 51 s each on one shared H100.", "anneals by molecular dynamics, and relaxations with a learned potential, and not DFT, 4 runs (96 to 99 atoms): 22 to 75 s each on one shared H100.", "search for poses with the learned potential PET-MAD-S 1.6.0 and D3 (99 atoms): 1,040 s on 16 vCPUs (AMD EPYC).", "r²SCAN+rVV10 relaxation, with the learned potential PET-MAD choosing the steps, 18 runs (84 to 99 atoms): 67 to 292 s each on 16 vCPUs (AMD EPYC, Intel Xeon).", "r²SCAN+rVV10 single point, with a search for lower electronic states, 22 runs (84 to 99 atoms): 98 to 412 s each on 16 vCPUs (AMD EPYC, Intel Xeon).", "r²SCAN+rVV10 relaxation of a molecule in the DFT code, with the learned potential PET-MAD choosing the steps, 3 runs (2 to 15 atoms): 25 to 46 s each on 8 vCPUs (AMD EPYC, Intel Xeon).", "r²SCAN+rVV10 single point of a molecule in the DFT code, with a search for lower electronic states, 3 runs (2 to 15 atoms): 36 to 58 s each on 8 vCPUs (AMD EPYC, Intel Xeon).", "search for the step's paths with the learned potential PET-MAD and D3(BJ), 3 runs (99 atoms): 2,418 to 2,937 s each on 16 vCPUs (AMD EPYC, Intel Xeon).", "first guesses at the step's saddles with the learned potential PET-MAD and D3(BJ), 3 runs (99 atoms): 269 to 300 s each on 16 vCPUs (AMD EPYC).", "searches for saddles and their ends with a learned potential, and not DFT, 9 runs (99 atoms): 36 to 351 s each on one shared H100.", "turning groups about their bonds, with no energies, 3 runs: 3 to 4 s each on 4 vCPUs (AMD EPYC).", "checks of the proposed structures with the learned potential PET-MAD and D3(BJ), 3 runs (99 atoms): 90 to 156 s each on 8 vCPUs (AMD EPYC).", "r²SCAN+rVV10 search for saddles and their ends in the DFT code, with the learned potential PET-MAD choosing the steps, 3 runs (99 atoms): 1,640 to 3,231 s each on 32 vCPUs (Intel Xeon).", "rev-vdW-DF2 single point of a molecule in the DFT code, with a search for lower electronic states, 3 runs (2 to 15 atoms): 18 to 33 s each on 8 vCPUs (AMD EPYC, Intel Xeon).", "optB88-vdW single point of a molecule in the DFT code, with a search for lower electronic states, 3 runs (2 to 15 atoms): 18 to 30 s each on 8 vCPUs (AMD EPYC, Intel Xeon).", "HSE06-D3(BJ) single point of a molecule in the DFT code, with a search for lower electronic states, 3 runs (2 to 15 atoms): 21 to 33 s each on 8 vCPUs (AMD EPYC, Intel Xeon).", "ωB97M-V single point of a molecule in the DFT code, with a search for lower electronic states, 3 runs (2 to 15 atoms): 61 to 93 s each on 8 vCPUs (AMD EPYC, Intel Xeon).", "rev-vdW-DF2 single point, with a search for lower electronic states, 3 runs (84 to 99 atoms): 103 to 152 s each on 16 vCPUs (AMD EPYC, Intel Xeon).", "optB88-vdW single point, with a search for lower electronic states, 3 runs (84 to 99 atoms): 64 to 292 s each on 16 vCPUs (AMD EPYC, Intel Xeon).", "HSE06-D3(BJ) single point, with a search for lower electronic states, 3 runs (84 to 99 atoms): 477 to 1,815 s each on 16 vCPUs (AMD EPYC, Intel Xeon).", "ωB97M-V single point, with a search for lower electronic states, 3 runs (84 to 99 atoms): 3,094 to 7,233 s each on 16 vCPUs (Intel Xeon).", "rev-vdW-DF2 single points on 3 structures in the DFT code, with a search for lower electronic states (99 atoms): 300 s on 16 vCPUs (AMD EPYC).", "optB88-vdW single points on 3 structures in the DFT code, with a search for lower electronic states (99 atoms): 284 s on 16 vCPUs (AMD EPYC).", "HSE06-D3(BJ) single points on 3 structures in the DFT code, with a search for lower electronic states (99 atoms): 1,671 s on 16 vCPUs (AMD EPYC).", "ωB97M-V single points on 3 structures in the DFT code, with a search for lower electronic states (99 atoms): 7,829 s on 16 vCPUs (AMD EPYC).", "rev-vdW-DF2 single points on 4 structures in the DFT code, with a search for lower electronic states, 2 runs (99 atoms): 718 to 781 s each on 16 vCPUs (Intel Xeon).", "optB88-vdW single points on 4 structures in the DFT code, with a search for lower electronic states, 2 runs (99 atoms): 375 to 2,118 s each on 16 vCPUs (AMD EPYC, Intel Xeon).", "HSE06-D3(BJ) single points on 4 structures in the DFT code, with a search for lower electronic states, 2 runs (99 atoms): 2,127 to 6,064 s each on 16 vCPUs (AMD EPYC, Intel Xeon).", "ωB97M-V single points on 4 structures in the DFT code, with a search for lower electronic states, 2 runs (99 atoms): 14,527 to 19,409 s each on 16 vCPUs (Intel Xeon).", "r²SCAN+rVV10 force constants by finite differences in the DFT code, 10 runs (84 to 99 atoms): 164 to 3,231 s each on 16 vCPUs (AMD EPYC, Intel Xeon).", "r²SCAN+rVV10 force constants by finite differences in the DFT code (15 atoms): 478 s on 8 vCPUs (AMD EPYC)."]}